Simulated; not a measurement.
{"formula": "Mn2SiO5", "space_group": "Pnnm", "property": "electric field gradients and quadrupole couplings", "method": {"name": "r²SCAN+U (U = 1.7 eV on Mn)", "program": "dft", "known_error": "In our tests on 74 crystals, none a known magnet or with a U, 83 quadrupole couplings lay typically 10% from the measured ones, but small ones can be far off, and in four salts with nearly degenerate d orbitals Fe's Mössbauer splittings were mostly 1.6 to 3 times too large."}, "notes": ["The gradients are for atoms at rest. Vzz is the tensor's principal value of largest size. A coupling is the size of eQVzz/h, for the isotope's tabulated quadrupole moment Q (Stone, IAEA, INDC(NDS)-0833, 2021). A site's number counts its element's sites in the structure's order.", "The gradients are those of the magnetic state, whose order, uneven filling of the orbitals or slight distortion can give a site a gradient or an asymmetry that the structure's symmetry forbids. Where it makes a site's atoms differ, the largest is given. An NQR line leaves out the hyperfine field of that order, which would split it.", "The remaining notes are on the crystal's structure and ground state.", "In our tests on oxides, the gap in r²SCAN with a U missed measured ones by 0.5 eV on average, and was about as often too wide as too narrow.", "r²SCAN+U can choose the wrong magnetic order, or give one to a crystal that really has none."], "caution": "The crystal's structure or ground state is in some doubt; see the notes after the results.", "values": {"sites": {"Mn1": {"Vzz_1e21_V_per_m2": -3.43, "asymmetry": 0.76, "Vzz_axis": "at 90° to its shortest bond (to O)", "isotope": "55Mn", "quadrupole_coupling_size_MHz": 27.4, "highest_NQR_line_MHz": 7.53}, "Mn2": {"Vzz_1e21_V_per_m2": 7.15, "asymmetry": 0.17, "Vzz_axis": "towards a neighbouring O", "isotope": "55Mn", "quadrupole_coupling_size_MHz": 57.1, "highest_NQR_line_MHz": 17.0}, "Si": {"Vzz_1e21_V_per_m2": 2.79, "asymmetry": 0.74}, "O1": {"Vzz_1e21_V_per_m2": -8.61, "asymmetry": 0.37, "isotope": "17O", "quadrupole_coupling_size_MHz": 5.33, "highest_NQR_line_MHz": 1.56}, "O2": {"Vzz_1e21_V_per_m2": -7.11, "asymmetry": 0.5, "isotope": "17O", "quadrupole_coupling_size_MHz": 4.4, "highest_NQR_line_MHz": 1.26}, "O3": {"Vzz_1e21_V_per_m2": -7.49, "asymmetry": 0.41, "isotope": "17O", "quadrupole_coupling_size_MHz": 4.63, "highest_NQR_line_MHz": 1.35}, "O4": {"Vzz_1e21_V_per_m2": -6.75, "asymmetry": 0.54, "isotope": "17O", "quadrupole_coupling_size_MHz": 4.18, "highest_NQR_line_MHz": 1.19}}}, "structure": {"cell": {"a": 8.061, "b": 8.356, "c": 5.78}, "sites": [["Mn", "4e", 0, 0, 0.2463], ["Mn", "4g", 0.3609, 0.1213, 0], ["Si", "4g", 0.257, 0.7505, 0], ["O", "4g", 0.1335, 0.0781, 0], ["O", "4g", 0.3627, 0.5802, 0], ["O", "4g", 0.403, 0.8887, 0], ["O", "8h", 0.1472, 0.7674, 0.2317]], "relaxed_in": "r²SCAN+U (U = 1.7 eV on Mn)", "starting_structure": "a calculated one from the Alexandria database"}, "ground_state": {"method": "r²SCAN+U", "program": "dft", "energy_above_hull_meV_per_atom": 34, "magnetic_order": "antiferromagnetic", "kind_of_order_is_decided_in_this_method": false}, "notes_on_the_results": {"notes": ["By Löwdin's projections, Mn1's d orbitals hold 5.00 electrons, and dxy + dx²−y² − (dxz + dyz)/2 − dz² is −0.44, with z along the axis of Vzz; Mn2's d orbitals hold 4.99 electrons, and dxy + dx²−y² − (dxz + dyz)/2 − dz² is +0.46, with z along the axis of Vzz. These counts move charge from anions to cations, so they compare only between sites with like neighbours, and to about 0.03 electron. A positive imbalance makes Vzz more positive, but uneven p orbitals, which aren't counted, often outweigh it.", "The remaining notes are on the crystal's structure and ground state.", "The magnetic order is undecided, since the lowest states are too close to rank with confidence.", "The gap depends on the order: in r²SCAN+U and on the same k-points, another state, with a net moment of 2.0 μB per formula unit, has a gap that is 0.29 eV narrower.", "In its magnetic order, a distortion strains the crystal by up to 0.2% and shifts atoms by up to 0.01 Å, which is averaged out in the structure that is given.", "The electrons with a U may settle in several states, and this is the lowest that a search found in this cell."]}, "run_times": {"this_property": ["r²SCAN+U single point with electric field gradients (32 atoms, 128 k-points, spin-polarised): 96 s on 16 vCPUs (AMD EPYC).", "r²SCAN+U single point (32 atoms, 128 k-points, spin-polarised): 71 s on 16 vCPUs (AMD EPYC).", "Together these used 45 vCPU-minutes."]}}